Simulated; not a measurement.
{"formula": "BiCuSe2", "space_group": "Pnma", "property": "phonon spectrum", "method": {"name": "harmonic phonons by finite displacements in r²SCAN+rVV10", "program": "The DFT code for the forces and phonopy 4.13 for the interpolation, with our own scripts for the force constants and sums", "known_error": "In our tests of r²SCAN on insulators without moments, the highest optical frequency at Γ, without any longitudinal shift, was typically 1.3% from the measured one (91 crystals) and the entropy at 298 K 1.2% (62), with nine in ten within about 6 and 4%, but one soft polar mode was 30% too low."}, "notes": ["The force constants are from frozen waves at 8 distinct wavevectors, on a superlattice that is at least 8 Å across.", "The LO–TO splitting is from Born charges and ε∞ found by perturbation theory with r²SCAN.", "The sums over the modes are given whether or not the crystal survives to each temperature, and leave out anharmonicity and thermal expansion.", "An instability between the calculated wavevectors could be missed, as could a weak one to a uniform strain.", "The Debye temperature is that of a Debye spectrum with the same mean frequency, and can lie far from the usual one, which rests on the sound waves.", "The dispersion's lines are in the reciprocal axes of the conventional cell, and run from Γ up to the wave that doubles the primitive cell. A point with * is interpolated, which is least sure for the lowest branches, and can make a real mode imaginary. At ζ = 0 the longitudinal modes have their shift for that direction. On a superlattice under 10 Å across, a low mode with * can be off by half or more, as one was in our test of HfVGe. Here the interpolation may well make the lowest modes too soft.", "Wavevectors q are in the reciprocal axes of the conventional cell.", "The vibrations are calculated without spin–orbit coupling, which can shift them with such heavy atoms.", "The remaining notes are on the crystal's structure and ground state.", "The ground state's band edges weren't searched for again with spin–orbit coupling, so its gap with that may be too wide. The ground state's two gaps alone don't show whether spin–orbit coupling has inverted the bands.", "r²SCAN+rVV10 puts Cu's and Ag's filled d levels too high, so such a compound's gap is typically 0.6 to 1.1 eV too narrow, and can close.", "With spin–orbit coupling a gap in r²SCAN+rVV10 is usually too narrow, unless the bands are inverted, so it needn't be nearer the real one than the gap without."], "caution": "Some of these results are doubtful; see the notes after them.", "structure": {"cell": {"a": 6.484, "b": 4.082, "c": 14.851}, "sites": [["Bi", "4c", 0.2299, 0.25, 0.0572], ["Cu", "4c", 0.2485, 0.25, 0.8289], ["Se", "4c", 0.1347, 0.25, 0.4002], ["Se", "4c", 0.3812, 0.25, 0.6774]], "relaxed_in": "r²SCAN+rVV10", "starting_structure": "a calculated one from the Open Quantum Materials Database"}, "values": {"has_imaginary_modes": false, "highest_frequency_cm-1": 210, "optical_frequencies_at_gamma_cm-1": [20, 29, 29, 30, 32, 44, 45, 47, 50, 51, 56, 56, 60, 72, 72, 99, 103, 104, 105, 109, 111, 130, 130, 131, 132, 134, 134, 138, 146, 177, 178, 179, 180, 182, 183, 184, 187, 191, 192, 192, 193, 196, 198, 207, 210], "frequencies_at_zone_boundary_cm-1": {"q = (0, 0, 1/2)": [16, 16, 16, 16, 29, 29, 32, 32, 48, 48, 48, 48, 53, 53, 54, 54, 70, 70, 100, 100, 105, 105, 118, 118, 130, 130, 133, 133, 135, 135, 141, 141, 178, 178, 178, 178, 184, 184, 186, 186, 191, 191, 194, 194, 198, 198, 209, 209], "q = (1/2, 0, 0)": [29, 29, 30, 30, 32, 32, 45, 45, 49, 49, 51, 51, 51, 51, 57, 57, 79, 79, 93, 93, 107, 107, 112, 112, 130, 130, 132, 132, 133, 133, 141, 141, 176, 176, 185, 185, 187, 187, 188, 188, 191, 191, 192, 192, 200, 200, 204, 204], "q = (1/2, 0, 1/2)": [29, 29, 32, 32, 36, 36, 45, 45, 47, 47, 51, 51, 54, 54, 55, 55, 79, 79, 89, 89, 111, 111, 114, 114, 130, 130, 131, 131, 136, 136, 138, 138, 177, 177, 185, 185, 188, 188, 188, 188, 190, 190, 191, 191, 200, 200, 204, 204], "q = (0, 1/2, 0)": [37, 37, 42, 42, 46, 46, 48, 48, 53, 53, 56, 56, 69, 69, 74, 74, 88, 88, 92, 92, 106, 106, 124, 124, 138, 138, 138, 138, 147, 147, 152, 152, 174, 174, 176, 176, 178, 178, 186, 186, 192, 192, 194, 194, 200, 200, 204, 204], "q = (0, 1/2, 1/2)": [39, 39, 40, 40, 47, 47, 49, 49, 53, 53, 56, 56, 69, 69, 74, 74, 88, 88, 93, 93, 105, 105, 123, 123, 138, 138, 138, 138, 149, 149, 152, 152, 174, 174, 176, 176, 178, 178, 185, 185, 193, 193, 193, 193, 200, 200, 204, 204], "q = (1/2, 1/2, 0)": [40, 40, 40, 40, 48, 48, 48, 48, 52, 52, 52, 52, 60, 60, 60, 60, 93, 93, 93, 93, 119, 119, 119, 119, 135, 135, 135, 135, 147, 147, 147, 147, 175, 175, 175, 175, 187, 187, 187, 187, 194, 194, 194, 194, 198, 198, 198, 198], "q = (1/2, 1/2, 1/2)": [41, 41, 41, 41, 48, 48, 48, 48, 52, 52, 52, 52, 59, 59, 59, 59, 94, 94, 94, 94, 118, 118, 118, 118, 136, 136, 136, 136, 147, 147, 147, 147, 175, 175, 175, 175, 187, 187, 187, 187, 194, 194, 194, 194, 198, 198, 198, 198]}, "dispersion_cm-1": {"(ζ, 0, 0)": {"ζ = 0": [0, 0, 0, 20, 29, 29, 30, 32, 44, 45, 47, 50, 51, 56, 56, 61, 72, 72, 99, 103, 104, 105, 109, 111, 130, 131, 131, 134, 134, 134, 138, 146, 177, 179, 180, 182, 183, 184, 187, 188, 191, 192, 193, 193, 196, 198, 207, 210], "ζ = 1/4*": [18, 19, 25, 30, 32, 32, 38, 41, 43, 47, 49, 51, 54, 54, 56, 57, 66, 80, 93, 101, 105, 108, 109, 114, 129, 131, 131, 133, 133, 134, 138, 144, 177, 178, 183, 184, 184, 185, 188, 189, 191, 192, 192, 192, 196, 200, 205, 208], "ζ = 1/2": [29, 29, 30, 30, 32, 32, 45, 45, 49, 49, 51, 51, 51, 51, 57, 57, 79, 79, 93, 93, 107, 107, 112, 112, 130, 130, 132, 132, 133, 133, 141, 141, 176, 176, 185, 185, 187, 187, 188, 188, 191, 191, 192, 192, 200, 200, 204, 204]}, "(0, ζ, 0)": {"ζ = 0": [0, 0, 0, 20, 29, 29, 30, 32, 45, 47, 50, 51, 56, 56, 58, 60, 72, 72, 99, 103, 104, 105, 109, 111, 130, 131, 131, 132, 134, 138, 146, 166, 177, 177, 180, 182, 183, 184, 185, 187, 191, 192, 192, 193, 196, 198, 207, 210], "ζ = 1/4*": [13, 29, 34, 35, 38, 43, 46, 52, 54, 55, 58, 60, 67, 68, 71, 72, 79, 83, 96, 98, 98, 105, 116, 119, 125, 127, 129, 130, 145, 147, 155, 160, 177, 178, 179, 179, 182, 183, 184, 186, 189, 190, 191, 195, 198, 200, 205, 206], "ζ = 1/2": [37, 37, 42, 42, 46, 46, 48, 48, 53, 53, 56, 56, 69, 69, 74, 74, 88, 88, 92, 92, 106, 106, 124, 124, 138, 138, 138, 138, 147, 147, 152, 152, 174, 174, 176, 176, 178, 178, 186, 186, 192, 192, 194, 194, 200, 200, 204, 204]}, "(0, 0, ζ)": {"ζ = 0": [0, 0, 0, 20, 29, 29, 30, 32, 44, 45, 47, 50, 51, 56, 56, 60, 72, 72, 99, 104, 104, 105, 111, 119, 131, 131, 132, 134, 134, 135, 138, 146, 177, 177, 179, 180, 183, 183, 184, 187, 191, 192, 192, 195, 197, 198, 207, 210], "ζ = 1/4*": [9, 10, 17, 19, 25, 29, 30, 38, 42, 45, 49, 50, 51, 54, 55, 58, 71, 71, 101, 102, 102, 106, 114, 119, 130, 131, 132, 134, 134, 137, 137, 145, 177, 178, 178, 179, 183, 184, 184, 187, 191, 191, 193, 195, 197, 198, 207, 209], "ζ = 1/2": [16, 16, 16, 16, 29, 29, 32, 32, 48, 48, 48, 48, 53, 53, 54, 54, 70, 70, 100, 100, 105, 105, 118, 118, 130, 130, 133, 133, 135, 135, 141, 141, 178, 178, 178, 178, 184, 184, 186, 186, 191, 191, 194, 194, 198, 198, 209, 209]}}, "density_of_states": {"bin_width_cm-1": 20, "percent_of_modes": [1, 9, 17, 8, 7, 8, 11, 7, 7, 23, 4]}, "mean_frequency_cm-1": 119, "mean_frequency_by_element_cm-1": {"Bi": 74, "Cu": 118, "Se": 142}, "debye_temperature_of_the_mean_frequency_K": 228, "widest_gap_cm-1": 8, "branch_groups": [{"branches": 32, "range_cm-1": [0, 166], "kinetic_energy_percent": {"Se": 39, "Bi": 34, "Cu": 27}}, {"branches": 16, "range_cm-1": [174, 210], "kinetic_energy_percent": {"Se": 73, "Cu": 21}}], "zero_point_energy_meV_per_atom": 22.1, "vibrational_free_energy_meV_per_atom": {"50 K": 20, "100 K": 13, "200 K": -15, "298 K": -55, "600 K": -220, "1000 K": -500}, "vibrational_entropy_J_per_K_mol_atoms": {"50 K": 8.4, "100 K": 19.1, "200 K": 34.0, "298 K": 43.5, "600 K": 60.6, "1000 K": 73.3}, "isochoric_heat_capacity_J_per_K_mol_atoms": {"50 K": 11.6, "100 K": 19.1, "200 K": 23.2, "298 K": 24.1, "600 K": 24.7, "1000 K": 24.9}, "isochoric_specific_heat_at_298_K_J_per_g_K": 0.224, "mean_on_site_force_constant_N_per_m": {"Bi": 96, "Cu": 63, "Se": 107}, "rms_displacement_along_one_axis_at_298_K_Å": null, "rms_displacement_along_one_axis_at_0_K_Å": null, "rms_displacement_by_axis_at_298_K_Å": null}, "measured": ["Measured on CuBiSe2 (phase not stated): standard entropy 189.8 J/(mol K) (298 K, EMF)."], "ground_state": {"method": "r²SCAN+rVV10", "program": "dft", "energy_above_hull_meV_per_atom": 26, "magnetic_order": "none"}, "notes_on_the_results": {"notes": ["No mode is imaginary at the wavevectors that were calculated. Between them the interpolation dips to 8i cm⁻¹ in a few modes, which is probably its own error. Calculated directly at q = (0, 1/8, 0), where it gave 8i, the lowest mode is 17 cm⁻¹.", "The optical frequencies at Γ are without the shift of the longitudinal modes, which takes none above the highest.", "The zone's boundary is listed only where a wave doubles the cell. The softest mode there has 65% of its kinetic energy on Bi and 27% on Se, and moves the atoms mostly along b. Bi moves furthest.", "The displacements are unsettled and may be far off, and the sums at 50 to 200 K are less sure than the rest, since they rest on the longest waves, which the interpolation makes too soft.", "The remaining notes are on the crystal's structure and ground state.", "Learned potentials relaxed some other structures of this formula and put them higher, and DFT didn't calculate them, so one may still be lower."]}, "run_times": {"this_property": ["r²SCAN+rVV10 single point, 73 runs: from 18 s (16 atoms, 160 k-points) to 15 min (128 atoms, 20 k-points) on 16 vCPUs, summing to 4.2 h.", "r²SCAN DFPT permittivity and Born charges with their ground state (16 atoms, 100 k-points, 504-point k-mesh for the density and further k-points of its own for the field's response): 7.6 min on 16 vCPUs (AMD EPYC).", "phonopy, phonon spectrum and thermal properties from given force constants (16 atoms): 3 s on 4 vCPUs (AMD EPYC).", "phonopy, phonon density of states from given force constants (16 atoms): 2 s on 4 vCPUs (Intel Xeon).", "phonopy, phonon dispersion from given force constants (16 atoms): 2 s on 4 vCPUs (Intel Xeon).", "Together these used 70 vCPU-hours."]}}